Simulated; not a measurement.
{"formula": "Co2AuZn3", "space_group": "Cmmm", "property": "electric field gradients and quadrupole couplings", "method": {"name": "r²SCAN", "program": "dft", "known_error": "These runs use the DFT code's usual PAW data, as the ground state did."}, "notes": ["The gradients are for atoms at rest. Vzz is the tensor's principal value of largest size. A coupling is the size of eQVzz/h, for the isotope's tabulated quadrupole moment Q (Stone, IAEA, INDC(NDS)-0833, 2021). A site's number counts its element's sites in the structure's order.", "Spin–orbit coupling is left out, which can move the gradients at and beside Au. In our tests it moved some heavy elements' by next to nothing, and Bi's in Bi₂Se₃ by over half.", "The gradients are those of the magnetic state, whose order, uneven filling of the orbitals or slight distortion can give a site a gradient or an asymmetry that the structure's symmetry forbids. Where it makes a site's atoms differ, the largest is given. An NQR line leaves out the hyperfine field of that order, which would split it.", "The remaining notes are on the crystal's structure and ground state.", "r²SCAN puts the magnetic metals Cr, Fe and Co too low in energy beside many of their compounds, so one that has been made can seem unstable, most of all where that element is among its competing phases.", "r²SCAN can give a metal moments that are too large, or that the real one lacks, and can choose the wrong order."], "caution": "Some of these results are doubtful; see the notes after them.", "values": {"sites": {"Co": {"Vzz_1e21_V_per_m2": 1.68, "asymmetry": 0.99, "isotope": "59Co", "quadrupole_coupling_size_MHz": 17.1, "highest_NQR_line_MHz": 3.28}, "Au": {"Vzz_1e21_V_per_m2": 19.3, "asymmetry": 0.2, "Vzz_axis": "along c", "isotope": "197Au", "quadrupole_coupling_size_MHz": 255, "highest_NQR_line_MHz": 128}, "Zn1": {"Vzz_1e21_V_per_m2": -2.43, "asymmetry": 0.59, "isotope": "67Zn", "quadrupole_coupling_size_MHz": 7.18, "highest_NQR_line_MHz": 2.03}, "Zn2": {"Vzz_1e21_V_per_m2": -1.8, "asymmetry": 0.61, "isotope": "67Zn", "quadrupole_coupling_size_MHz": 5.32, "highest_NQR_line_MHz": 1.5}}}, "structure": {"cell": {"a": 3.839, "b": 11.66, "c": 3.586}, "sites": [["Co", "4i", 0, 0.3311, 0], ["Au", "2a", 0, 0, 0], ["Zn", "2c", 0.5, 0, 0.5], ["Zn", "4j", 0, 0.1753, 0.5]], "relaxed_in": "r²SCAN", "starting_structure": "a guess, made by putting other elements into a known structure and scaling its cell"}, "ground_state": {"method": "r²SCAN", "program": "dft", "energy_above_hull_meV_per_atom": 77, "magnetic_order": "ferromagnetic"}, "notes_on_the_results": {"notes": ["By Löwdin's projections in the DFT code, Au's d orbitals hold 9.75 electrons, and dxy + dx²−y² − (dxz + dyz)/2 − dz² is −0.01, with z along the axis of Vzz. These counts move charge from anions to cations, so they compare only between sites with like neighbours, and to about 0.03 electron. A positive imbalance makes Vzz more positive, but uneven p orbitals, which aren't counted, often outweigh it.", "The gradient at Au is less sure than the known error says. Those of linear gold(I) were 11 to 38% too small, and those of square-planar gold(III) up to 1.9 mm/s off, most of all where the measured one is near zero.", "At Co, Zn1 and Zn2, a coarser mesh of k-points may change the gradient by up to a quarter, or by 0.04 × 10²¹ V/m² where it is small.", "Where the asymmetry is near 1, Vzz's sign and axis say little.", "The remaining notes are on the crystal's structure and ground state.", "The crystal's relaxation moved far from the starting structure."]}, "run_times": {"this_property": ["r²SCAN single point with electric field gradients (6 atoms, 4,800 k-points, spin-polarised): 54 s on 16 vCPUs (Intel Xeon).", "r²SCAN single point with electric field gradients on a coarser k-mesh as a check (6 atoms, 2,304 k-points, spin-polarised): 93 s on 4 vCPUs (Intel Xeon).", "r²SCAN single point (6 atoms, 1,080 k-points, spin-polarised): 96 s on 4 vCPUs (AMD EPYC).", "Together these used 27 vCPU-minutes."]}}